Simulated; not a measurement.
{"step": "CH3CH(CH3)OH* → CH3CH(CH2)OH* + H*", "covered_by": "acac*, 5 in the cell, or 3.1 a nm²", "abbreviations": {"acac": "acetylacetonate, C5H7O2"}, "face": "Ir(111)", "about": "Part of a network of reactions for the thermal atomic layer deposition of Ir on itself. The slab was cut from the crystal at rev-vdW-DF2's lattice (a = 3.859 Å), and is 11.1 Å thick, with its lowest 67% of atoms held. In rev-vdW-DF2's tests of this slab with Cl, CO and an adatom, a finer k-mesh than the energies' moved an energy of adsorption by up to 0.02 eV (1.0%), a wider cell (where the site was the same) by 0.05 eV (2.3%), and more held layers by 0.06 eV (2.9%), where the percentages are of those energies' mean size.", "method": "Plane-wave PAW DFT in our DFT code. rev-vdW-DF2 made the structures and vibrations, from starts that learned potentials proposed, and r²SCAN+rVV10, optB88-vdW and RPBE are single points on those structures. optB88-vdW is close kin to rev-vdW-DF2, so their agreement shows little. RPBE has no dispersion, so it binds large fragments too weakly, to the slab and to each other. A star marks what is adsorbed. Energies are electronic, with no zero-point energy unless they say so. PET-MAD ran with D3 dispersion. The slab is Ir150, with its lowest 100 atoms held, in a cell of 1.61 nm² by 30 Å, with a dipole correction. Its k-mesh is 2×2 shifted for structures and 3×3 shifted for energies, which are extrapolated from a Gaussian smearing of 0.2 eV. Each energy had a search for lower electronic states. rev-vdW-DF2's also tested for a magnet, and the other methods have spin only where it found one. In a bond or a structure the slab's atoms are marked (s) and the layer's (l), and z is from the slab's highest atom under the layer alone. Atoms count as bonded within 1.22 times the sum of their covalent radii plus 0.1 Å, and hollows of different stacking aren't told apart. Wavenumbers are with the slab held still, so by the reduced mass the stretch of a bond to one of its atoms is too low, by up to about half where that atom is much the lighter. The layer is held still too, so the stretch of a heavy atom's bond to one of its light atoms can be several times too low. The layer's copies are spectators, and whatever the equation names is added to them. Every structure has that same count, which stay whole on the slab but are arranged anew, and its energy is taken against the layer alone, as its own search arranged it, which needn't be the lowest way. What is added can squeeze the spectators into the rest of a small cell, which can cost more than on a wide face at this coverage. Only a metal atom that is added, bare or in a complex, may bond to spectators, and not if one of its ligands is their like. Any other bond to one counts as another species, and so as another step. Whether such a layer would form, or last at a process's temperature, isn't tested here. Each reactant and product is at its lowest found, in a cell of its own with the whole layer.", "the_layer_alone_in_rev-vdW-DF2": {"copies_by_their_bonds": {"C to 1 Ir; O to 1 Ir (×2)": 3, "C to 1 Ir (×2); O to 1 Ir (×2)": 2}}, "search": "The learned potential PET-MAD began 18 scans and 40 guesses with the bonds half made, tried tops in 64 further arrangements of the spectators, and refined the lowest. DFT tried 2 of its lowest paths, and a lower one may exist. Moves between sites, of the spectators too, are taken to be faster than the step.", "known_errors": ["Against 15 barriers of small molecules on Ru, Rh, Ir and NiAl, derived from measurements (three are those of functionals that match molecular beams, one of them RPBE), the mean absolute error was 0.41 eV (46% of the mean size) in rev-vdW-DF2, 0.50 (55%) in r²SCAN+rVV10, 0.35 (39%) in optB88-vdW and 0.16 (18%) in RPBE. On average rev-vdW-DF2 put the 7 from the gas 0.56 eV (77%) too low, the 5 splittings on the surface 0.29 eV (31%) too low and the 3 recombinations 0.28 eV (22%) too high. In rev-vdW-DF2, 29 differences between them of over 0.2 eV (0.87 on average) were 58% off, and 86% had the right sign. So rev-vdW-DF2 missed our pass mark (0.2 eV and 25%, with differences under 50% off and 85% right in sign). RPBE met it. Trends between faces are barely tested. No measured case had a halogen, a precursor or a large ligand, or was on Mo or a silicide.", "That check is of clean faces. Among spectators only two values were checked, water's binding among O on Ru and CO's barrier to burning among O on Rh (with 0.44 of a layer, against the measured 0.5), and the mean absolute error was 0.18 eV (20% of the mean size) in rev-vdW-DF2, 0.33 (37%) in r²SCAN+rVV10, 0.18 (21%) in optB88-vdW and 0.27 (30%) in RPBE. These are too few for a pass.", "A lower arrangement may exist. A fragment that is no step's reactant has seldom had such a start.", "Of 161 random states and tops on covered faces, a search twice as long from another seed found one lower by over 0.1 eV for 29 (18%), by 1.12 eV at most, and only a higher one for 25. It found one for 1 of the 2 that had none.", "In 14 random cases with no spin in the narrower cells, VASP's r²SCAN+rVV10 gave the saddles' heights over their two ends within 0.008 eV of this program's on average (1.0% of their mean size), and 0.04 eV at worst."], "outcome": "The top is a saddle that was converged on DFT's forces, with a negative curvature along its mode. DFT relaxations from its two sides gave the structures before and after it. Those could stop at 0.05 eV/Å, so either may be a shelf and no true minimum.", "top_above_the_reactants_eV": {"covered": {"rev-vdW-DF2": 1.38, "r²SCAN+rVV10": 1.38, "optB88-vdW": 1.47, "RPBE": 1.46, "range": "0.09 eV, 6% of their mean size (0.09 eV without RPBE)"}, "clean": {"rev-vdW-DF2": 0.66, "r²SCAN+rVV10": 0.59, "optB88-vdW": 0.78, "RPBE": 0.91}}, "top_above_the_free_molecule_eV": {"covered": {"r²SCAN+rVV10": 0.58, "optB88-vdW": 0.92, "RPBE": 2.84, "signs": "agree"}, "clean": {"rev-vdW-DF2": -0.2, "r²SCAN+rVV10": -0.5, "optB88-vdW": -0.13, "RPBE": 0.95}}, "rise_of_the_top_from_the_clean_face_eV": {"r²SCAN+rVV10": 1.08, "RPBE": 1.89, "signs": "agree"}, "rates": {"about": "By transition-state theory, at kT/h over the highest in free energy of the top and the two sides, with no tunnelling, diffusion or count of equivalent paths. Where two fragments meet, a constant is per site, and is to be multiplied by both coverages. The adsorbate's atoms vibrate harmonically on a rigid slab, with imaginary modes and those under 50 cm⁻¹ raised to that, which understates the entropy of what is loosely bound. They leave out the layer's own vibrations and the entropy of its arrangements. The products apart have no energy here, so no rise to them is counted.", "°C": [200, 300, 400], "forward": {"rev-vdW-DF2_zero_point_change_to_the_top_eV": -0.14, "rev-vdW-DF2_prefactor_over_the_top_at_300_°C_per_s": "1.0e+12", "log10_rate_constant_per_s": {"rev-vdW-DF2": [-1.2, 1.1, 2.7], "r²SCAN+rVV10": [-1.1, 1.2, 2.8], "optB88-vdW": [-2.1, 0.4, 2.1], "RPBE": [-2.1, 0.4, 2.1], "range": [1.0, 0.8, 0.7], "range_without_RPBE": [1.0, 0.8, 0.7]}}, "from_the_gas": {"about": "Of an ideal gas that is trapped at every collision, and then either leaves or takes this step, on 15 sites a nm². It assumes a free way to where the path begins, which may be a ready hole in the layer, so the real chance may be orders of magnitude lower.", "collisions_per_site_and_s_at_10_Pa": [10000.0, 9500.0, 8700.0], "log10_chance_per_collision_if_the_way_in_is_free": {"rev-vdW-DF2": [-14.4, -12.8, -11.7], "r²SCAN+rVV10": [-11.4, -10.4, -9.6], "optB88-vdW": [-15.0, -13.4, -12.2], "RPBE": [-35.5, -30.3, -26.6], "range": [24.1, 19.9, 17.0], "range_without_RPBE": [3.6, 3.0, 2.6]}}}, "in_rev-vdW-DF2": {"apart": {"CH3CH(CH3)OH*": "no bond to the slab", "H*": "H to 1 Ir"}, "along_the_path": {"before": {"eV_against_the_top_on_the_structures_mesh": -1.06, "parting_C1–H3_Å": 1.1, "bonded": "it lies clear of the slab"}, "top": {"eV_against_the_top_on_the_structures_mesh": 0.0, "parting_C1–H3_Å": 1.44, "bonded": "C to 1 Ir; H to 1 Ir; O to 1 Ir"}, "after": {"eV_against_the_top_on_the_structures_mesh": -0.97, "parting_C1–H3_Å": 2.83, "bonded": "C to 1 Ir; H to 1 Ir; O to 1 Ir"}}, "at_the_top": {"bonds_to_the_slab_Å": {"C1–Ir(s)": [2.31], "H3–Ir(s)": [1.69], "O11–Ir(s)": [2.32]}, "own_bonds_Å": {"C1–C5": 1.5, "C5–C7": 1.52, "C5–O11": 1.46}, "bader_charge_e": 0.09, "bader_charges_e": {"C1": -0.14, "C5": 0.45, "C7": 0.02, "O11": -1.04}, "work_function_eV": {"the_layer_alone": 3.24, "with_it": 3.02}, "wavenumbers_cm-1": "879i 106 128 195 216 230 258 293 450 488 530 626 739 800 821 923 965 1047 1085 1106 1153 1240 1293 1329 1339 1400 1430 1437 1790 2728 2937 2988 3003 3014 3067 3375", "to_the_nearest_spectators_Å": ["H12–O(l) 1.82", "H4–O(l) 2.04", "O11–H(l) 2.36"], "structure_Å": "C1 0.00 0.00 2.22; H2 -0.75 -0.46 2.89; H3 -1.04 -0.23 1.26; H4 0.96 -0.50 2.36; C5 0.11 1.45 2.59; H6 0.97 1.92 2.05; C7 0.31 1.67 4.09; H8 0.38 2.74 4.32; H9 -0.53 1.24 4.66; H10 1.24 1.18 4.41; O11 -1.11 2.10 2.16; H12 -0.95 3.08 2.21; Ir(s) 0.01 -0.36 -0.05; Ir(s) -1.36 1.98 -0.15; O(l) 0.15 4.51 2.02; O(l) 2.85 0.05 1.84; H(l) -3.42 2.39 2.51"}}, "notes": ["CH3CH(CH3)OH* is bound differently on the clean face (O to 1 Ir), so the two faces' values are of unlike states.", "Some of the clean face's values are from a cell of another width.", "In RPBE the reactant lies above the free molecule at this structure, so barriers and rates from that state mean little there."], "run_times": ["a search for a fragment's layers with the learned potential PET-MAD (276 atoms): 7,503 s on 16 vCPUs (AMD EPYC).", "anneals by molecular dynamics, and relaxations with a learned potential, and not DFT (220 atoms): 168 s on one shared H100.", "relaxations with a learned potential, and not DFT (220 atoms): 5 s on one shared H100.", "rev-vdW-DF2 relaxation of a slab in our DFT code, 5 runs (220 atoms): 433 to 1,259 s each on 16 vCPUs (AMD EPYC).", "a run of our DFT code that needed more memory (220 atoms): 724 s on 32 vCPUs (AMD EPYC).", "rev-vdW-DF2 single point on a slab in our DFT code, with a search for lower electronic states (220 atoms): 925 s on 60 vCPUs (Intel Xeon).", "a search for a fragment's poses with the learned potential PET-MAD (162 atoms): 1,286 s on 16 vCPUs (Intel Xeon).", "a search for a step's saddles with the learned potential PET-MAD, 2 runs (162 to 232 atoms): 1,640 to 2,965 s each on 16 vCPUs (AMD EPYC, Intel Xeon).", "a search for a fragment's poses among spectators with the learned potential PET-MAD (232 atoms): 1,498 s on 16 vCPUs (Intel Xeon).", "rev-vdW-DF2 search for a saddle and its ends in our DFT code, with the learned potential PET-MAD choosing the steps (232 atoms): 5,405 s on 16 vCPUs (Intel Xeon).", "rev-vdW-DF2 single point on a slab in our DFT code, with a search for lower electronic states, 2 runs (220 to 232 atoms): 1,440 to 3,268 s each on 32 vCPUs (AMD EPYC, Intel Xeon).", "r²SCAN+rVV10 single point on a slab in our DFT code, with a search for lower electronic states, 2 runs (220 to 232 atoms): 413 to 532 s each on 32 vCPUs (AMD EPYC).", "optB88-vdW single point on a slab in our DFT code, with a search for lower electronic states, 2 runs (220 to 232 atoms): 135 to 193 s each on 32 vCPUs (AMD EPYC, Intel Xeon).", "RPBE single point on a slab in our DFT code, with a search for lower electronic states, 2 runs (220 to 232 atoms): 128 to 161 s each on 32 vCPUs (AMD EPYC, Intel Xeon).", "rev-vdW-DF2 single point on a slab in our DFT code, with a search for lower electronic states (220 atoms): 176 s on 16 vCPUs (AMD EPYC).", "rev-vdW-DF2 force constants of an adsorbate by finite differences in our DFT code, 2 runs (232 atoms): 2,220 to 3,935 s each on 16 vCPUs (Intel Xeon)."]}